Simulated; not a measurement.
{"formula": "Na4FeU3N8", "space_group": "C2/m", "property": "band gap", "method": {"name": "HSE06, without phonons or spin–orbit coupling", "program": "dft", "known_error": "In our tests on 44 magnetic insulators of 3d metals, HSE06 missed the measured gap, mostly an edge of absorption, by 0.7 eV on average, and was usually too wide."}, "notes": ["Spin–orbit coupling, which is left out, splits the 5f bands of uranium, and may change this gap markedly.", "HSE06 can open a false gap in a magnetic chalcogenide, pnictide or intermetallic compound of V, Cr, Fe, Co or Ni that is really a metal, or make a real gap far too wide: in one of our tests three times the measured one.", "HSE06 with spin–orbit coupling isn't set up here for magnets.", "The remaining notes are on the crystal's structure and ground state.", "One of its competing phases is an azide, and r²SCAN makes azides too stable beside N₂. So an azide can seem stable though the real one would release energy by giving off N₂.", "In our tests against measurement, r²SCAN bound U₂N₃ too strongly, by 0.12 to 0.15 eV per atom, though it had UN's formation energy right.", "The ground state's band edges weren't searched for again with spin–orbit coupling, so its gap with that may be too wide. The ground state's two gaps alone don't show whether spin–orbit coupling has inverted the bands.", "r²SCAN can choose the wrong magnetic order, or give one to a crystal that really has none."], "caution": "The crystal's structure or ground state is in some doubt; see the notes after the results.", "values": {"band_gap_eV": 1.77, "gap_type": null, "least_direct_gap_eV": null, "band_gap_with_spin_orbit_eV": null}, "structure": {"cell": {"a": 11.515, "b": 7.027, "c": 6.918, "beta": 126.36}, "sites": [["Na", "2a", 0, 0, 0], ["Na", "2b", 0, 0.5, 0], ["Na", "4e", 0.25, 0.25, 0], ["Fe", "2c", 0, 0, 0.5], ["U", "2d", 0, 0.5, 0.5], ["U", "4f", 0.25, 0.25, 0.5], ["N", "4i", 0.2234, 0, 0.67], ["N", "4i", 0.2728, 0, 0.3075], ["N", "8j", 0.0288, 0.275, 0.3068]], "relaxed_in": "r²SCAN", "starting_structure": "a calculated one from the Alexandria database"}, "ground_state": {"method": "r²SCAN", "program": "dft", "energy_above_hull_meV_per_atom": 47, "band_gap_eV": 0.28, "band_gap_with_spin_orbit_eV": 0.2, "magnetic_order": "antiferromagnetic"}, "notes_on_the_results": {"notes": ["Whether the gap is direct is left open, since the calculated cell, of 32 atoms, is nearly 8 copies of a smaller one, whose bands it folds together.", "The remaining notes are on the crystal's structure and ground state.", "The crystal's relaxation began in space group R-3m with 16 atoms in the primitive cell, and didn't keep that symmetry.", "Calculated moments can open a gap as narrow as this crystal's in one that is really a metal, as r²SCAN's do in TaSe₂, though a real gap may also be wider."]}, "run_times": {"this_property": ["HSE06 single point with band energies (32 atoms, 3×3×3 k-mesh, bands at 7 k-points, spin-polarised): 24 min on 16 vCPUs (Intel Xeon)."]}}